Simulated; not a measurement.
{"formula": "Na2AgZrF8", "space_group": "Cmmm", "property": "effective masses", "method": {"name": "r²SCAN without spin–orbit coupling or phonons, as the bare bands' conductivity masses, averaged over each edge's carriers at 300 K", "program": "The DFT code and BoltzTraP2 26.3.1"}, "notes": ["A carrier's mass is the harmonic mean over directions.", "The distance to the next band is the least at one k-point, among the states within 0.1 eV of the edge.", "The masses are averaged over magnetic domains.", "The moments are held in their order, which a real crystal may have lost at 300 K. Another order, even of nearly the same energy, can halve or double a heavy mass.", "Values are capped at 50 mₑ. A heavier mass is only rough, and the interpolation's noise can make it far too light.", "The remaining notes are on the crystal's structure and ground state.", "r²SCAN can choose the wrong magnetic order, or give one to a crystal that really has none."], "caution": "Some of these results are doubtful; see the notes after them.", "values": {"electron_mass_mₑ": "over 50", "electron_masses_by_direction_mₑ": {"along a": 34, "along b": "over 50", "along c": "over 50"}, "electron_density_of_states_mass_mₑ": 19, "effective_density_of_conduction_states_at_300_K_per_cm3": 2.1e+21, "distance_to_the_next_conduction_band_of_its_spin_eV": 3.97, "hole_mass_mₑ": 31, "hole_masses_by_direction_mₑ": {"along a": 14, "along c": "over 50", "along b": "over 50"}, "hole_density_of_states_mass_mₑ": 19, "effective_density_of_valence_states_at_300_K_per_cm3": 2e+21, "distance_to_the_next_valence_band_of_its_spin_eV": 0.42}, "structure": {"cell": {"a": 6.938, "b": 7.244, "c": 7.018}, "sites": [["Na", "4k", 0, 0, 0.245], ["Ag", "2b", 0.5, 0, 0], ["Zr", "2c", 0.5, 0, 0.5], ["F", "4g", 0.2108, 0, 0], ["F", "4h", 0.2112, 0, 0.5], ["F", "8n", 0, 0.3128, 0.2855]], "relaxed_in": "r²SCAN", "starting_structure": "a calculated one from the Alexandria database"}, "ground_state": {"method": "r²SCAN", "program": "dft", "energy_above_hull_meV_per_atom": 53, "magnetic_order": "antiferromagnetic"}, "notes_on_the_results": {"notes": ["Electrons: 33.8 mₑ along a, 65 along b and 68 along c, with a harmonic mean of 50. Their density-of-states mass, with all bands and valleys, is 19.1 mₑ. At the edge's own wavevector, the next band of its spin lies 4.32 eV higher. Among the states within 0.1 eV of the edge, that vertical distance falls to about 3.97 eV.", "Holes: 14.1 mₑ along a, 74 along c and 87 along b, with a harmonic mean of 31.3. Their density-of-states mass, with all bands and valleys, is 18.7 mₑ. At the edge's own wavevector, the next band of its spin lies 0.54 eV lower. Among the states within 0.1 eV of the edge, that vertical distance falls to about 0.42 eV.", "The gap of these bands, 1.33 eV, is well under HSE06's, 3.05, so their edges may be other states than the real ones, or have other shapes.", "The magnetic cell is twice as large as the crystal's primitive cell. That folds the bands, so the next band can be the same one, brought from another wavevector.", "The remaining notes are on the crystal's structure and ground state.", "Without a U, the gap in r²SCAN of a compound with moments on an open d shell can be several times too narrow."], "on_the_method": {"known_error": "We have no test on magnets or on bands as narrow as its electrons' and holes', whose masses depend strongly on the functional, and whose real carriers often hop as small polarons."}}, "run_times": {"this_property": ["r²SCAN single point with band energies, 5 runs (24 atoms, 128 k-points, spin-polarised): from 35 s (bands at 1 k-point) to 86 s (bands at 320 k-points) on 16 vCPUs, summing to 5.2 min.", "BoltzTraP2, band interpolation and Boltzmann transport (24 atoms, 4 bands, 170 irreducible k-points): 3 s on 4 vCPUs (AMD EPYC).", "Together these used 83 vCPU-minutes."]}}